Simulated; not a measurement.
{"formula": "Cs2NaFeF6", "space_group": "R-3m", "property": "effective masses", "method": {"name": "r²SCAN+U without spin–orbit coupling or phonons, as the bare bands' conductivity masses, averaged over each edge's carriers at 300 K", "program": "The DFT code and BoltzTraP2 26.3.1"}, "notes": ["A carrier's mass is the harmonic mean over directions.", "The distance to the next band is the least at one k-point, among the states within 0.1 eV of the edge.", "A density-of-states mass is that of one band with both spins which would hold as many carriers.", "The moments are held in their order, which a real crystal may have lost at 300 K. Another order, even of nearly the same energy, can halve or double a heavy mass.", "Values are capped at 50 mₑ. A heavier mass is only rough, and the interpolation's noise can make it far too light.", "These masses can depend strongly on the U, and with the same U two codes differed by a quarter in one of our tests. Real carriers in such a crystal may hop as small polarons, which are left out.", "The remaining notes are on the crystal's structure and ground state.", "In our tests on five chlorides and bromides, the gap in r²SCAN with a U was up to 1.5 eV too narrow. We have tested no fluoride, whose gap may be several eV too narrow.", "r²SCAN+U can choose the wrong magnetic order, or give one to a crystal that really has none."], "caution": "Some of these results are doubtful; see the notes after them.", "values": {"electron_mass_mₑ": "over 50", "electron_masses_by_direction_mₑ": {"in the ab plane": "over 50", "along c": "over 50"}, "electron_density_of_states_mass_mₑ": 25, "effective_density_of_conduction_states_at_300_K_per_cm3": 3.1e+21, "conduction_bottom_at": "Γ", "distance_to_the_next_conduction_band_of_its_spin_eV": 0.02, "distance_to_the_conduction_bottom_of_the_other_spin_eV": 0.1, "hole_mass_mₑ": "over 50", "hole_masses_by_direction_mₑ": {"in the ab plane": "over 50", "along c": "over 50"}, "hole_density_of_states_mass_mₑ": 25, "effective_density_of_valence_states_at_300_K_per_cm3": 3.1e+21, "valence_top_at": "Γ", "distance_to_the_next_valence_band_of_its_spin_eV": 0.0, "distance_to_the_valence_top_of_the_other_spin_eV": 0.2}, "structure": {"cell": {"a": 6.259, "c": 30.426}, "sites": [["Cs", "6c", 0, 0, 0.1277], ["Cs", "6c", 0, 0, 0.2823], ["Na", "6c", 0, 0, 0.4034], ["Fe", "3a", 0, 0, 0], ["Fe", "3b", 0, 0, 0.5], ["F", "18h", 0.1433, 0.8567, 0.4614], ["F", "18h", 0.1483, 0.8517, 0.0365]], "relaxed_in": "r²SCAN+U (U = 2.5 eV on Fe)", "starting_structure": "a measured one from the Crystallography Open Database"}, "ground_state": {"method": "r²SCAN+U", "program": "dft", "energy_above_hull_meV_per_atom": 0, "magnetic_order": "ferrimagnetic", "kind_of_order_is_decided_in_this_method": false}, "notes_on_the_results": {"notes": ["Electrons, whose edge lies at Γ: 210 mₑ in the ab plane and over 100000 along c, with a harmonic mean of 310. Their density-of-states mass, that of one band with both spins which would hold as many carriers as all their valleys do, is 24.8 mₑ. At the edge's own wavevector, the next band of its spin lies 0.03 eV higher. Among the states within 0.1 eV of the edge, that vertical distance falls to about 0.02 eV. The other spin's edge lies about 0.10 eV higher.", "Holes, whose edge lies at Γ: 75 mₑ in the ab plane and 3300 along c, with a harmonic mean of 110. Their density-of-states mass, that of one band with both spins which would hold as many carriers as all their valleys do, is 24.7 mₑ. Two bands of one spin meet at the edge. The other spin's edge lies about 0.20 eV lower.", "A check of the slopes at some points suggests that the interpolation makes the electrons about 9% too heavy.", "The remaining notes are on the crystal's structure and ground state.", "The magnetic order is undecided, since the lowest states are too close to rank with confidence. Its opposed Fe moments are equal, as in an antiferromagnet, and it counts as ferrimagnetic only because no symmetry relates their sites."], "on_the_method": {"known_error": "We have no test on magnets or on bands as narrow as its electrons' and holes', whose masses depend strongly on the functional and the U, and whose real carriers often hop as small polarons."}}, "run_times": {"this_property": ["r²SCAN+U single point with band energies, 5 runs (20 atoms, 108 k-points, spin-polarised): from 12 s (bands at 1 k-point) to 86 s (bands at 320 k-points) on 16 vCPUs, summing to 3.3 min.", "BoltzTraP2, band interpolation and Boltzmann transport (20 atoms, 10 bands, 28 irreducible k-points): 4 s on 4 vCPUs (Intel Xeon).", "Together these used 54 vCPU-minutes."]}}